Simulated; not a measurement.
{"series": "Ni(acac)2* → Ni(CH3C(O)CC(CH3)O)(acac)* + H* (acac is acetylacetonate, C5H7O2) on NiAl(110)", "what_changes": "the layer that covers the face", "about": "These values are gathered from the members' own records, and the series may have further members that aren't given here. A pair of members is compared in the methods that have both. The methods disagree on it if two put it in opposite orders, each by more than any stated margin, and it's otherwise too close to tell if one is within that margin. Signs are counted likewise. A percentage is null where the mean size is within the margin. Agreement between methods doesn't show that they're right.", "quantities": [{"quantity": "the top above the free molecule, in eV", "methods_and_checks": ["Plane-wave PAW DFT. rev-vdW-DF2 made the structures and vibrations, from starts that learned potentials proposed, and r²SCAN+rVV10, optB88-vdW and RPBE are single points on those structures. optB88-vdW is close kin to rev-vdW-DF2, so their agreement shows little. RPBE has no dispersion, so it binds large fragments too weakly, to the slab and to each other. A star marks what is adsorbed. Energies are electronic, with no zero-point energy unless they say so. PET-MAD ran with D3 dispersion. A covered cell keeps its whole layer, and no barrier to getting through that is counted. Against 15 barriers of small molecules on Ru, Rh, Ir and NiAl, derived from measurements (three are those of functionals that match molecular beams, one of them RPBE), the mean absolute error was 0.41 eV (46% of the mean size) in rev-vdW-DF2, 0.50 (55%) in r²SCAN+rVV10, 0.35 (39%) in optB88-vdW and 0.16 (18%) in RPBE. On average rev-vdW-DF2 put the 7 from the gas 0.56 eV (77%) too low, the 5 splittings on the surface 0.29 eV (31%) too low and the 3 recombinations 0.28 eV (22%) too high. In rev-vdW-DF2, 29 differences between them of over 0.2 eV (0.87 on average) were 58% off, and 86% had the right sign. So rev-vdW-DF2 missed our pass mark (0.2 eV and 25%, with differences under 50% off and 85% right in sign). RPBE met it. Trends between faces are barely tested. No measured case had a halogen, a precursor or a large ligand, or was on Mo or a silicide. That check is of clean faces. Among spectators only two values were checked, water's binding among O on Ru and CO's barrier to burning among O on Rh (with 0.44 of a layer, against the measured 0.5), and the mean absolute error was 0.18 eV (20% of the mean size) in rev-vdW-DF2, 0.33 (37%) in r²SCAN+rVV10, 0.18 (21%) in optB88-vdW and 0.27 (30%) in RPBE. These are too few for a pass."], "members": [{"member": "none", "rev-vdW-DF2": -0.09, "r²SCAN+rVV10": -0.33, "optB88-vdW": -0.19, "RPBE": 2.46}, {"member": "acac*, 2 in the cell, or 1.2 a nm² (acac is acetylacetonate, C5H7O2)", "note": "Its own record lists doubts.", "rev-vdW-DF2": -0.19, "r²SCAN+rVV10": -0.21, "optB88-vdW": -0.4, "RPBE": 3.23}, {"member": "CH3CH(CH2)CH3*, 3 in the cell, or 1.8 a nm² (CH3CH(CH2)CH3 is isobutyl, C4H9)", "note": "Its own record lists doubts.", "rev-vdW-DF2": -0.08, "r²SCAN+rVV10": -0.19, "optB88-vdW": -0.31, "RPBE": 2.65}, {"member": "acac*, 3 in the cell, or 1.8 a nm² (acac is acetylacetonate, C5H7O2)", "rev-vdW-DF2": -0.64, "r²SCAN+rVV10": -0.83, "optB88-vdW": -0.76, "RPBE": 2.84}, {"member": "CH3*, 4 in the cell, or 2.4 a nm²", "note": "Its own record lists doubts.", "rev-vdW-DF2": 0.06, "r²SCAN+rVV10": -0.24, "optB88-vdW": 0.04, "RPBE": 2.71}, {"member": "C2H5*, 5 in the cell, or 3.0 a nm²", "note": "Its own record lists doubts.", "rev-vdW-DF2": 0.04, "r²SCAN+rVV10": 0.03, "optB88-vdW": -0.24, "RPBE": 2.89}, {"member": "C2H5*, 8 in the cell, or 4.9 a nm²", "rev-vdW-DF2": 1.37, "r²SCAN+rVV10": 1.11, "optB88-vdW": 1.21, "RPBE": 4.77}, {"member": "CH3*, 12 in the cell, or 7.3 a nm²", "rev-vdW-DF2": 1.25, "r²SCAN+rVV10": 1.0, "optB88-vdW": 1.16, "RPBE": 4.54}, {"member": "H*, 18 in the cell, or 11.0 a nm²", "rev-vdW-DF2": 0.57, "r²SCAN+rVV10": 0.48, "optB88-vdW": 0.37, "RPBE": 3.22}, {"member": "Al*, 20 in the cell, or 12.2 a nm²", "note": "Its own record lists doubts.", "rev-vdW-DF2": -1.95, "r²SCAN+rVV10": -2.14, "optB88-vdW": -2.18, "RPBE": 1.43}, {"member": "Ni*, 36 in the cell, or 21.9 a nm²", "note": "Its own record lists doubts.", "rev-vdW-DF2": -1.83, "r²SCAN+rVV10": -2.4, "optB88-vdW": -1.82, "RPBE": 1.31}], "agreement": {"margin": 0.05, "all methods but RPBE": {"on_each_member's_sign": {"agree": 9, "disagree": 1, "too_close_to_tell": 1}, "on_each_pair's_order": {"agree": 46, "disagree": 4, "too_close_to_tell": 5}}, "all methods": {"on_each_member's_sign": {"agree": 3, "disagree": 8}, "on_each_pair's_order": {"agree": 40, "disagree": 10, "too_close_to_tell": 5}}, "r²SCAN+rVV10 against rev-vdW-DF2": {"on_each_member's_sign": {"agree": 9, "disagree": 1, "too_close_to_tell": 1}, "on_each_pair's_order": {"agree": 48, "disagree": 2, "too_close_to_tell": 5}, "mean_difference": -0.203, "mean_absolute_difference_as_percent_of_the_mean_size": 27.6, "mean_absolute_difference_in_changes_between_members_as_percent_of_their_mean_size": 14.3}, "optB88-vdW against rev-vdW-DF2": {"on_each_member's_sign": {"agree": 9, "disagree": 0, "too_close_to_tell": 2}, "on_each_pair's_order": {"agree": 51, "disagree": 0, "too_close_to_tell": 4}, "mean_difference": -0.148, "mean_absolute_difference_as_percent_of_the_mean_size": 20.4, "mean_absolute_difference_in_changes_between_members_as_percent_of_their_mean_size": 9.1}, "RPBE against rev-vdW-DF2": {"on_each_member's_sign": {"agree": 4, "disagree": 6, "too_close_to_tell": 1}, "on_each_pair's_order": {"agree": 43, "disagree": 8, "too_close_to_tell": 4}, "mean_difference": 3.05, "mean_absolute_difference_as_percent_of_the_mean_size": 415.6, "mean_absolute_difference_in_changes_between_members_as_percent_of_their_mean_size": 35.3}}}]}